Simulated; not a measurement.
{"formula": "Bi2Se3", "space_group": "Pnma", "property": "surface energy and band edges", "of": {"face": "(1 0 1)", "termination": "Se, with Se at 1.32 Å beneath it as cut"}, "method": {"name": "r²SCAN+rVV10 on a slab, with HSE06 for the band edges that are marked so", "program": "dft", "known_error": "In our tests on ten faces, ionisation energies were on average 0.4 eV off in HSE06 and 0.8 in r²SCAN, and up to 1.1 and 1.7 too low (MgO), and seven faces' affinities 0.3 and 0.4 eV off on average, and up to 0.9 and 1.2; the surface energy is untested."}, "notes": ["Layers, chains or molecules can stay where the learned potential left them, with forces under the limit, so the outer atoms' moves are unsure.", "The cut isn't flat, but goes round some atoms.", "The cut breaks 5.8 Bi–Se (3.08 Å) bonds per nm², besides 5.8 Bi–Se (3.50 Å) contacts, for the two new faces together.", "The slab is bare and stoichiometric. A learned potential (PET-OMat) chose its cut and starting positions, from which r²SCAN+rVV10 relaxed it, with its middle held. A reconstruction may have been missed.", "The remaining notes are on the crystal's structure and ground state.", "A real form can lie above another if it is made at high pressure or temperature. DFT can also misrank two forms, as r²SCAN puts rutile above anatase, and hcp Co above bcc.", "Without spin–orbit coupling, the gap in r²SCAN+rVV10 of a compound of Pb, Bi or Po can be far wider than the real one, as it is in PbTe and Bi₂Te₃.", "With spin–orbit coupling a gap in r²SCAN+rVV10 is usually too narrow, so it needn't be nearer the real one than the gap without."], "caution": "Some of these results are doubtful; see the notes after them.", "structure": {"cell": {"a": 11.963, "b": 4.121, "c": 11.541}, "sites": [["Bi", "4c", 0.0147, 0.25, 0.171], ["Bi", "4c", 0.3449, 0.25, 0.9614], ["Se", "4c", 0.0534, 0.25, 0.633], ["Se", "4c", 0.2161, 0.25, 0.3027], ["Se", "4c", 0.3745, 0.25, 0.5531]], "relaxed_in": "r²SCAN+rVV10", "starting_structure": "a measured one from the Crystallography Open Database", "slab": {"atoms": 60, "thickness_A": 24.9, "surface_cell": {"a": 4.12, "b": 16.62, "gamma": 90.0}}}, "values": {"surface_energy_J_per_m2": 0.32, "ionisation_energy_eV": 5.96, "electron_affinity_eV": 4.69, "ionisation_energy_hse06_eV": 6.15, "electron_affinity_hse06_eV": 4.62, "gap_at_face_eV": 1.27, "tensile_surface_stress_averaged_over_directions_N_per_m": 0.4, "outer_atoms_move_out_from_slab_middle_A": {"Se": -1.21}}, "ground_state": {"method": "r²SCAN+rVV10", "program": "dft", "energy_above_hull_meV_per_atom": 11, "magnetic_order": "none"}, "notes_on_the_results": {"notes": ["Relaxing moves Se atoms by up to 2.3 Å, so the values are of a face that has rearranged, and may no longer end as it was cut.", "The values leave out spin–orbit coupling, which takes the crystal's gap from 1.27 to 0.79 eV, and can move both band edges.", "The remaining notes are on the crystal's structure and ground state.", "The crystal lies 11 meV per atom above another structure of this formula, a measured one (COD 9011965) in space group R-3m.", "The ground state's band edges weren't searched for again with spin–orbit coupling, so its gap with that may be too wide."]}, "run_times": {"this_property": ["The learned potential PET-OMat, first guess at the structure, which DFT may not use (20 atoms): 9 s on 4 vCPUs (Intel Xeon).", "The learned potential PET-OMat, screening and relaxations of candidate slabs, 3 runs (at most 128 atoms): from 92 s (1 face) to 9.2 min (14 faces) on 16 vCPUs (AMD EPYC), summing to 12 min.", "r²SCAN+rVV10 relaxation in a fixed cell, 6 runs (cell with vacuum): from 24 s (20 atoms, 8 k-points, 5 steps) to 2.0 min (60 atoms, 6 k-points, 7 steps) on 16 vCPUs (AMD EPYC), summing to 6.9 min.", "r²SCAN+rVV10 single point, 4 runs (20 atoms): from 28 s (30 k-points) to 55 s (10 k-points, cell with vacuum) on 4 vCPUs (AMD EPYC), summing to 2.5 min.", "r²SCAN+rVV10 single point, 8 runs: from 20 s (20 atoms, 98 k-points) to 98 s (60 atoms, 14 k-points, cell with vacuum) on 16 vCPUs (AMD EPYC), summing to 5.8 min.", "r²SCAN+rVV10 single point with band energies, 3 runs (cell with vacuum): from 87 s (40 atoms, 10 k-points, bands at 21 k-points) to 2.3 min (60 atoms, 10 k-points, bands at 21 k-points) on 16 vCPUs (AMD EPYC), summing to 5.9 min.", "r²SCAN+rVV10 single point with band energies, 2 runs (20 atoms, bands at 1 k-point): 23 s (12 k-points) and 36 s (32 k-points) on 4 vCPUs (AMD EPYC).", "HSE06 single point with band energies (20 atoms, 32 k-points, bands at 5 k-points): 62 s on 32 vCPUs (AMD EPYC).", "HSE06 single point, 2 runs (cell with vacuum): 7.9 min (20 atoms, 6 k-points) and 55 min (40 atoms, 3 k-points) on 16 vCPUs.", "HSE06 single point (40 atoms, 4 k-points, cell with vacuum): 25 min on 32 vCPUs (AMD EPYC).", "Together these used 39 vCPU-hours.", "These runs were for 3 cuts of its faces together."]}}